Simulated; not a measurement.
{"formula": "Ca3Al2Si3O12", "space_group": "Ia-3d", "property": "relaxed structure and ground state", "method": {"name": "rev-vdW-DF2", "program": "VASP 6.6.1", "in_general": "The crystal is relaxed with density functional theory in VASP, a plane-wave PAW code, using rev-vdW-DF2, a nonlocal van der Waals functional, with spin. DFT starts from a learned potential's guess (PET-MAD or PET-OMat) where that lies near the starting structure, and from the starting structure too where the guess goes far. A few collinear magnetic orders are tried wherever a moment survives, and the relaxation keeps the starting symmetry unless such an order lowers it. All this is at 0 K, for perfectly ordered crystals, without zero-point energy, spin–orbit coupling or a Hubbard U. VASP gives the energies, forces and stresses, and our own optimiser moves the atoms and the cell, with the stress corrected for the finite cutoff."}, "structure": {"cell": {"a": 11.886}, "sites": [["Ca", "24c", 0.125, 0, 0.25], ["Al", "16a", 0, 0, 0], ["Si", "24d", 0.375, 0, 0.25], ["O", "96h", 0.0378, 0.046, 0.6512]], "relaxed_in": "rev-vdW-DF2", "starting_structure": "a measured one from the Crystallography Open Database", "before_relaxation": {"space_group": "Ia-3d", "cell": {"a": 11.847}, "sites": [["Ca", "24c", 0.125, 0, 0.25], ["Al", "16a", 0, 0, 0], ["Si", "24d", 0.375, 0, 0.25], ["O", "96h", 0.0382, 0.0453, 0.6514]]}}, "values": {"volume_Å3_per_atom": 10.5, "density_g_per_cm3": 3.56, "formation_energy_eV_per_atom": -3.221, "band_gap_eV": 5.14, "least_direct_gap_eV": 5.14, "magnetic_order": "none"}, "measured": ["Measured at 293 K: a = 11.847 Å (Geiger and Armbruster, American Mineralogist 82, 740, 1997; COD 9001868). The relaxed volume is 1.0% larger. In the measured cell, the relaxed fractional coordinates put every atom within 0.01 Å of its measured place."], "notes_on_the_results": {"notes": ["Relaxed Ca₃Al₂Si₃O₁₂: space group Ia-3d, 80 atoms in the primitive cell, 10.50 Å³ per atom, 3.56 g/cm³", "Neighbours: Ca has 8 O (4 at 2.33 and 4 at 2.49 Å). Al has 6 O at 1.93 Å [AlO₆ octahedron]. Si has 4 O at 1.66 Å [SiO₄ tetrahedron, angles 103 to 113°]. O has 1 Si at 1.66 Å, 1 Al at 1.93 Å (Si–O–Al 135°) and 2 Ca at 2.33 and 2.49 Å. The shortest Ca–Si distance is 2.97 Å, Ca–Al 3.32 Å, Al–Si 3.32 Å, Ca–Ca 3.64 Å and Si–Si 3.64 Å.", "Formation energy: −3.221 eV per atom, from fcc Ca (space group Fm-3m), fcc Al (space group Fm-3m), Si (space group Fd-3m) and O₂ molecules.", "Magnetism: no moments survive from a start with parallel spins.", "Band gap (rev-vdW-DF2): 5.14 eV, direct, at Γ."]}, "run_times": {"this_calculation": ["The learned potential PET-MAD, first guess at the structure, which DFT may not use (80 atoms): 11 s on 4 vCPUs (Intel Xeon).", "VASP, rev-vdW-DF2 single point, 2 runs (80 atoms): 5.8 min (3×3×3 k-mesh) and 7.8 min (2×2×2 k-mesh, spin-polarised, light settings) on 32 vCPUs (AMD EPYC).", "The learned potential PET-OMat, finite-difference Hessian to precondition DFT's relaxation (80 atoms): 13 s on 4 vCPUs (AMD EPYC).", "VASP, rev-vdW-DF2 relaxation (80 atoms, 2×2×2 k-mesh, 3 steps): 11 min on 32 vCPUs (AMD EPYC).", "VASP, rev-vdW-DF2 single point with band energies (80 atoms, 3×3×3 k-mesh, bands at 10 k-points): 12 min on 32 vCPUs (AMD EPYC).", "Together these used 20 vCPU-hours."]}}